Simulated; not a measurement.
{"formula": "RbK2AsBr6", "space_group": "R3", "property": "band gap", "method": {"name": "HSE06, without phonons or spin–orbit coupling, but for the values that name the coupling", "program": "dft", "known_error": "In our tests on 150 semiconductors to which it gave 1 to 4 eV, HSE06 missed the measured gap by 0.3 eV on average, and was up to about 1 eV too narrow in ionic ones."}, "notes": ["In our tests on 16 gaps under 4 eV, HSE06 with the coupling was 0.2 eV narrower than measured on average, and it can be 1 eV narrower in an ionic crystal.", "Coordinates of k are in the reciprocal axes of the conventional cell."], "values": {"band_gap_eV": 3.93, "gap_type": "indirect", "valence_top_at": "zone-boundary point k = (0, 0, 1.5)", "conduction_bottom_at": "zone-boundary point k = (0.5, 0, 0.5)", "least_direct_gap_eV": 3.99, "least_direct_gap_at": "zone-boundary point k = (0.5, 0, 0.5)", "band_gap_with_spin_orbit_eV": 3.84}, "structure": {"cell": {"a": 7.991, "c": 19.768}, "sites": [["Rb", "3a", 0, 0, 0], ["K", "3a", 0, 0, 0.2075], ["K", "3a", 0, 0, 0.7238], ["As", "3a", 0, 0, 0.5112], ["Br", "9b", 0.0152, 0.7435, 0.5911], ["Br", "9b", 0.0749, 0.3687, 0.1026]], "relaxed_in": "r²SCAN+rVV10", "starting_structure": "a calculated one from the Alexandria database"}, "ground_state": {"method": "r²SCAN+rVV10", "program": "dft", "energy_above_hull_meV_per_atom": 73, "band_gap_eV": 3.39, "magnetic_order": "none"}, "notes_on_the_results": {"notes": ["The gap with spin–orbit coupling is HSE06's, less the 0.09 eV that the coupling takes from the gap in r²SCAN on this structure."]}, "run_times": {"this_property": ["HSE06 single point with band energies (10 atoms, 16 k-points, bands at 3 k-points): 26 s on 16 vCPUs (Intel Xeon).", "r²SCAN single point, 2 runs (10 atoms): 12 s (3×3×3 k-mesh) and 13 s (5×5×5 k-mesh) on 4 vCPUs.", "r²SCAN single point with band energies, 3 runs (10 atoms, 3×3×3 k-mesh): from 15 s (bands at 15 k-points) to 31 s (bands at 48 k-points) on 4 vCPUs (Intel Xeon), summing to 68 s.", "r²SCAN+SOC single point with band energies (10 atoms, 3×3×3 k-mesh, with a search for the band edges over many further k-points): 54 s on 16 vCPUs (Intel Xeon).", "Together these used 28 vCPU-minutes.", "Of these, the runs added for a study of the band edges with spin–orbit coupling (methods run: r²SCAN, r²SCAN+SOC) used 21 vCPU-minutes.", "A calculation may also rest on runs that weren't added for it."]}}